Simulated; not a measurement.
{"formula": "Ba2ZnGeN", "space_group": "P2_1/m", "property": "magnetic ground state among collinear orders", "method": {"name": "r²SCAN+rVV10", "program": "dft", "known_error": "On metals with no moment on V to Ni or in an f shell in our tests, it told rightly whether a magnet has a net moment or is an antiferromagnet in 4 of 7, gave moments to 7 of 18 that have no magnetic order, and made weak magnets' moments several times too large. Its competing phases and elements may have used any of our builds. Put on one zero, their energies agreed within 0.13 meV per atom in nine of ten, but about one magnetic run in fifty ended in another state."}, "notes": ["The moments are spins alone, and a site's is that within a sphere whose radius is about 0.4 of its atom's shortest bond."], "caution": "Some of these results are doubtful; see the notes after them.", "values": {"magnetic_order": "ferromagnetic", "kind_of_order_is_decided_in_this_method": false, "net_moment_μB_per_formula_unit": 0.39, "magnetisation_T": 0.034, "site_moments_μB": {"Ge": 0.09, "N": 0.05}, "spin_polarisation_at_fermi_level_percent": -51, "list_of_orders": [{"order": "parallel spins", "energy_meV_per_magnetic_atom": 0}, {"order": "no moments", "energy_meV_per_magnetic_atom": 8.6}]}, "structure": {"cell": {"a": 7.41, "b": 3.987, "c": 9.437, "beta": 108.91}, "sites": [["Ba", "2e", 0.1861, 0.25, 0.3772], ["Ba", "2e", 0.2025, 0.25, 0.9638], ["Zn", "2e", 0.5487, 0.25, 0.7555], ["Ge", "2e", 0.6694, 0.25, 0.3015], ["N", "2e", 0.8214, 0.25, 0.8303]], "relaxed_in": "r²SCAN+rVV10", "starting_structure": "a calculated one from the Alexandria database"}, "ground_state": {"method": "r²SCAN+rVV10", "program": "dft", "energy_above_hull_meV_per_atom": 62}, "notes_on_the_results": {"notes": ["By their coarse meshes of k-points, the list's energies can be several meV off.", "The polarisation is averaged over about 0.1 eV, and is negative since it favours the minority spin.", "The magnetic order is undecided, since the lowest states are too close to rank with confidence. One of them has no moments, and the values are for another. DFT often gives a metal weak moments that the real one lacks, so this one's may not be real.", "No state is clearly lower than this one, of those found from seven collinear starts. The list's distances and energies, per Ge or N atom, are from rougher runs with fewer k-points, on the structure relaxed from parallel spins. With the two compared states relaxed and with the full k-points, the best other state lies 3.4 meV per Ge or N atom higher. One rougher run, whose opposed spins are slight within the atomic spheres, ended 0.7 meV per Ge or N atom above parallel spins, and isn't counted among the other states."]}}